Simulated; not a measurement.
{"formula": "AgVS2", "space_group": "P-6m2", "property": "altermagnetism and spin splitting", "method": {"name": "r²SCAN", "program": "dft", "known_error": "Its classing of a given order agreed with a second analysis for all 137 antiferromagnets in our tests, so it is as sure as the calculated order and structure."}, "notes": ["The remaining notes are on the crystal's structure and ground state.", "A non-collinear magnetic order, of which none was calculated, may be lower.", "r²SCAN can choose the wrong magnetic order, or give one to a crystal that really has none."], "caution": "The crystal's structure or ground state is in some doubt; see the notes after the results.", "values": {"is_altermagnet": false, "largest_spin_moment_within_a_sphere_μB": 0.85}, "structure": {"cell": {"a": 3.246, "c": 7.658}, "sites": [["Ag", "1a", 0, 0, 0], ["V", "1d", "1/3", "2/3", 0.5], ["S", "2g", 0, 0, 0.3129]], "relaxed_in": "r²SCAN", "starting_structure": "a calculated one from the Alexandria database"}, "ground_state": {"method": "r²SCAN", "program": "dft", "energy_above_hull_meV_per_atom": 6, "magnetic_order": "antiferromagnetic"}, "notes_on_the_results": {"notes": ["In the calculated order, spins are opposed in 2/3 of the V–V pairs at 3.25 Å. The real crystal's pattern can be another.", "It isn't an altermagnet, since a translation takes one spin's atoms to the other's, which makes the two spins' bands the same at every k-point. None of the orders that were searched is one.", "The remaining notes are on the crystal's structure and ground state.", "In its magnetic order, a distortion strains the crystal by up to 0.4% and shifts atoms by up to 0.02 Å, which is averaged out in the structure that is given.", "Calculated moments can open a gap as narrow as this crystal's in one that is really a metal, as r²SCAN's do in TaSe₂, though a real gap may also be wider."]}}